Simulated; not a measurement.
{"material": "amorphous SiO₂/largely crystalline HfO₂ with an oxide layer of 50% Ge and 50% Rb, at 3.6×10¹⁴ cations/cm²", "family": "thinner and thicker dipole layers between amorphous silica and largely crystalline hafnia", "design": {"dopant": "Rb", "codopant": "Ge", "share": 50, "cations": 4}, "added_cations_1e14_per_cm2": {"Ge": 1.81, "Rb": 1.81}, "method": "Learned potentials made this structure. NEP89 quenched the two films, and PET-MAD relaxed them, and then, with every mass set to 25 u, melted the middle of the stack at 5000 K, held it at 3200 K for 4.5 ps, cooled it to 1400 K in 9 ps and then to 100 K, and relaxed it. r²SCAN at 500 eV (PAW, Γ point, dipole correction) then relaxed it for up to 12 steps, towards 0.12 eV/Å. Atoms tagged 0 stayed where the potentials put them, and those tagged 2 moved as one body. The undoped stacks' and crystalline oxides' values were calculated beforehand in the DFT code, with the same PAW files. A threshold shift is the vacuum step of a blank, which is the same stack with a layer of HfO₂, less this stack's. The blank's layer has as many cations as this one. What HSE06 adds to the blank is taken from a blank with eight. No cell was tested for whether bonds still join the silica to the hafnia.", "check_against_measurements": "At this dose the method failed its check. With La, Al and Y, mean shifts from the blank were 0.165 V off, where predicting no shift gives 0.166, though the three came out in the measured order. From the stack with no layer, which wasn't the check's zero, they were 0.05 V off. The measured values were interpolated or scaled from other doses, and the other elements and quantities are unchecked at this one. No measured shift was compared for Ge. No measured shift was compared for Rb.", "limits": "There is no silicon channel, gate metal or fixed charge, and the layer was put at the interface by hand. The potentials have no explicit long-range electrostatics. PET-MAD's energies favour large dipoles more than r²SCAN's do, so it probably exaggerates differences between layers. The slab's free faces can set its gap. The melt's height is fixed by an assumed volume for each oxide, which the added thickness mostly repeats.", "note": "This is one small glass. Its step scatters from glass to glass by 0.6 to 1.2 V, depending on the layer, so only the mean of many is a prediction. A state's shares are as the DFT code divides it among the atoms, and another division would give other shares.", "zero_of_the_shifts": "The blank only adds HfO₂ to HfO₂, which should shift nothing, yet its vacuum step lies 0.21 ± 0.05 V from that of the stack with no layer, for an unknown cause. So the zero of these shifts is unsure by about that much, and those from the blank were mostly more negative than the measured ones.", "threshold_shift_of_all_cells_V": {"mean": -0.811, "standard_error": 0.086, "cells": 125, "mean_from_the_stack_with_no_layer": -0.596}, "r2SCAN": {"vacuum_step_hafnia_less_silica_eV": -1.615, "slab_gap_eV": 4.132, "highest_filled_state_shares": {"O": 0.96, "Si": 0.03, "Hf": 0.01, "Ge": 0.0, "Rb": 0.0}, "lowest_empty_state_shares": {"O": 0.39, "Si": 0.0, "Hf": 0.6, "Ge": 0.0, "Rb": 0.0}, "threshold_shift_V": 0.193, "largest_force_left_eV_per_angstrom": 0.061, "dopants": {"Ge": {"effective_coordination_number": 3.96, "oxygen_bond_angstrom": 1.747, "share_of_its_oxygens_on_Si": 0.71, "share_of_its_oxygens_on_Hf": 0.29}, "Rb": {"effective_coordination_number": 5.96, "oxygen_bond_angstrom": 2.913, "share_of_its_oxygens_on_Si": 0.55, "share_of_its_oxygens_on_Hf": 0.82}}, "Si_O_Si_bridges": 41, "oxygens_on_one_Si": 14, "O_O_bonds": 0}, "HSE06_on_that_structure": {"vacuum_step_hafnia_less_silica_eV": -1.754, "slab_gap_eV": 5.233}, "structure_from_the_learned_potentials": {"cell_angstrom": [10.5, 10.5, 28.0], "elements": "O Si Si Si O O O Si O O O O O O O Si O O Si Si O O Si O O Si O O Si O Si O Si O Si O O O Si O O O O O Si Si O O O Si O O O O Si O O Si O O O O O Si O Si O Si Si Si O O O O Hf O O O Hf Hf O Hf O Hf Hf O O Hf O O O O Hf O O O O Hf Hf O O O Hf O O Hf O O O O Hf O Hf Hf O O Hf Hf Hf O O O O O O O O O Hf O O Hf Hf Hf Hf O O O O Hf O O O O Ge O O Rb Ge O O O Rb", "tags": "000101011001010100111011011100010111100000010000100101010111101011000101121212111112222212121112122222221121222112121211212212111121221211222111111111111", "positions_angstrom": [[7.743, 0.365, 5.574], [9.655, 6.299, 8.193], [7.18, 1.645, 6.449], [9.606, 5.758, 11.08], [1.966, 5.513, 5.776], [2.378, 3.305, 9.682], [10.245, 7.582, 7.408], [2.053, 9.554, 10.3], [2.695, 0.626, 10.567], [6.762, 8.245, 5.38], [7.498, 1.3, 8.027], [0.497, 1.818, 11.111], [8.402, 5.485, 7.543], [5.207, 9.078, 10.74], [0.429, 5.288, 8.115], [8.25, 10.022, 13.474], [3.124, 0.401, 6.801], [3.268, 7.054, 7.539], [0.381, 0.414, 11.988], [3.298, 4.199, 13.161], [9.136, 4.213, 10.682], [9.973, 4.476, 5.823], [4.999, 5.693, 11.154], [4.862, 6.955, 12.189], [5.882, 6.712, 7.367], [0.821, 5.722, 13.395], [7.001, 9.646, 12.542], [7.287, 10.374, 10.131], [1.796, 0.036, 7.671], [5.55, 1.588, 6.25], [4.544, 6.226, 8.125], [0.54, 9.707, 10.859], [3.195, 3.532, 8.217], [9.422, 6.679, 9.754], [4.712, 2.75, 15.333], [4.368, 2.609, 16.917], [0.24, 4.365, 14.057], [1.057, 1.199, 8.565], [6.973, 10.341, 8.576], [4.412, 6.795, 5.241], [4.245, 4.676, 7.743], [9.366, 8.758, 5.389], [4.045, 2.17, 8.326], [4.149, 4.529, 11.824], [7.913, 9.271, 5.969], [8.308, 4.665, 6.145], [7.144, 5.593, 5.342], [2.264, 9.379, 8.716], [4.161, 4.059, 14.557], [2.872, 6.86, 5.961], [5.365, 10.351, 8.218], [4.551, 6.308, 9.727], [7.734, 9.245, 7.618], [2.763, 8.334, 11.07], [6.051, 6.814, 5.756], [2.698, 2.76, 12.828], [7.751, 3.126, 6.119], [6.164, 10.264, 11.305], [9.426, 0.295, 12.671], [4.055, 9.359, 13.098], [0.315, 6.978, 14.248], [1.903, 3.441, 7.205], [8.468, 5.927, 12.306], [0.908, 4.65, 6.682], [2.436, 5.544, 13.456], [4.206, 8.409, 11.816], [0.64, 10.018, 6.7], [0.274, 8.526, 6.208], [4.538, 0.976, 7.368], [1.65, 1.865, 9.965], [1.712, 7.989, 5.571], [7.668, 0.642, 14.533], [9.446, 3.522, 17.837], [2.152, 5.826, 20.938], [9.191, 1.848, 18.827], [10.125, 2.33, 20.732], [4.391, 1.4, 14.55], [2.153, 9.326, 20.941], [2.335, 2.606, 18.231], [5.139, 5.841, 18.556], [8.835, 3.024, 15.435], [7.605, 4.096, 16.886], [0.89, 7.571, 19.14], [3.618, 9.325, 22.338], [6.283, 0.582, 21.237], [7.398, 2.333, 20.939], [4.87, 5.831, 20.754], [6.283, 7.58, 21.237], [6.364, 3.056, 15.368], [4.913, 0.579, 22.711], [7.437, 2.984, 12.756], [7.729, 4.082, 22.755], [0.333, 9.395, 18.392], [3.588, 7.207, 18.464], [8.855, 10.366, 18.379], [7.395, 9.332, 20.942], [8.642, 8.68, 14.211], [3.618, 2.324, 22.339], [8.875, 2.33, 22.319], [10.167, 7.58, 22.686], [7.727, 0.583, 22.754], [10.124, 5.829, 20.732], [3.617, 5.825, 22.336], [4.87, 9.33, 20.755], [6.28, 7.574, 19.132], [0.094, 4.126, 16.014], [2.47, 7.574, 22.755], [6.19, 0.412, 19.204], [2.47, 4.075, 22.754], [4.914, 7.576, 22.712], [1.038, 0.575, 21.22], [6.173, 4.069, 19.13], [9.361, 7.477, 15.61], [1.038, 4.075, 21.217], [3.625, 1.065, 18.8], [2.47, 0.575, 22.759], [5.444, 2.176, 18.619], [8.875, 5.829, 22.319], [1.93, 5.899, 18.508], [1.199, 4.032, 19.155], [10.169, 4.077, 22.687], [6.134, 5.464, 16.908], [10.166, 0.58, 22.687], [4.914, 4.079, 22.713], [5.267, 9.407, 17.278], [4.871, 2.332, 20.756], [10.454, 8.699, 16.638], [5.282, 1.031, 11.725], [3.92, 9.468, 18.669], [2.213, 9.572, 17.796], [2.153, 2.324, 20.941], [7.074, 9.172, 18.148], [1.038, 7.576, 21.217], [8.874, 9.33, 22.319], [3.542, 0.933, 12.8], [7.397, 5.83, 20.94], [1.156, 5.661, 16.764], [7.328, 2.207, 17.816], [7.728, 7.58, 22.753], [6.283, 4.081, 21.238], [10.123, 9.33, 20.732], [1.42, 2.713, 16.56], [0.676, 0.995, 18.925], [7.778, 8.108, 16.741], [7.677, 2.348, 14.361], [0.532, 5.9, 11.784], [1.591, 0.259, 13.041], [5.767, 7.664, 14.846], [7.751, 4.369, 11.766], [6.411, 4.972, 10.855], [8.905, 5.522, 16.167], [3.525, 4.498, 18.435], [2.232, 8.818, 15.089]]}, "structure_after_r2SCAN": {"cell_angstrom": [10.5, 10.5, 28.0], "elements": "O Si Si Si O O O Si O O O O O O O Si O O Si Si O O Si O O Si O O Si O Si O Si O Si O O O Si O O O O O Si Si O O O Si O O O O Si O O Si O O O O O Si O Si O Si Si Si O O O O Hf O O O Hf Hf O Hf O Hf Hf O O Hf O O O O Hf O O O O Hf Hf O O O Hf O O Hf O O O O Hf O Hf Hf O O Hf Hf Hf O O O O O O O O O Hf O O Hf Hf Hf Hf O O O O Hf O O O O Ge O O Rb Ge O O O Rb", "tags": "000101011001010100111011011100010111100000010000100101010111101011000101121212111112222212121112122222221121222112121211212212111121221211222111111111111", "positions_angstrom": [[7.743, 0.365, 5.574], [9.655, 6.299, 8.193], [7.18, 1.645, 6.449], [9.664, 5.855, 11.12], [1.966, 5.513, 5.776], [2.394, 3.319, 9.682], [10.245, 7.582, 7.408], [2.111, 9.575, 10.308], [2.745, 0.649, 10.549], [6.762, 8.245, 5.38], [7.498, 1.3, 8.027], [0.556, 1.835, 11.126], [8.402, 5.485, 7.543], [5.301, 9.114, 10.783], [0.429, 5.288, 8.115], [8.337, 10.126, 13.529], [3.124, 0.401, 6.801], [3.268, 7.054, 7.539], [0.473, 0.451, 12.027], [3.396, 4.27, 13.182], [9.257, 4.281, 10.746], [9.973, 4.476, 5.823], [5.096, 5.738, 11.149], [4.956, 6.999, 12.187], [5.882, 6.712, 7.367], [0.939, 5.88, 13.43], [7.106, 9.735, 12.579], [7.326, 10.406, 10.125], [1.796, 0.036, 7.671], [5.55, 1.588, 6.25], [4.544, 6.226, 8.125], [0.617, 9.723, 10.922], [3.195, 3.532, 8.217], [9.445, 6.708, 9.753], [4.78, 2.832, 15.392], [4.47, 2.724, 16.985], [0.378, 4.526, 14.122], [1.057, 1.199, 8.565], [6.973, 10.341, 8.576], [4.412, 6.795, 5.241], [4.245, 4.676, 7.743], [9.366, 8.758, 5.389], [4.045, 2.17, 8.326], [4.345, 4.55, 11.901], [7.913, 9.271, 5.969], [8.308, 4.665, 6.145], [7.144, 5.593, 5.342], [2.264, 9.379, 8.716], [4.173, 4.126, 14.63], [2.872, 6.86, 5.961], [5.365, 10.351, 8.218], [4.566, 6.306, 9.73], [7.734, 9.245, 7.618], [2.854, 8.375, 11.074], [6.051, 6.814, 5.756], [2.799, 2.832, 12.821], [7.751, 3.126, 6.119], [6.248, 10.309, 11.334], [9.531, 0.363, 12.734], [4.133, 9.407, 13.119], [0.468, 7.13, 14.324], [1.903, 3.441, 7.205], [8.501, 6.006, 12.321], [0.908, 4.65, 6.682], [2.55, 5.642, 13.392], [4.283, 8.45, 11.841], [0.64, 10.018, 6.7], [0.274, 8.526, 6.208], [4.538, 0.976, 7.368], [1.677, 1.872, 9.956], [1.712, 7.989, 5.571], [7.762, 0.771, 14.566], [9.548, 3.654, 17.863], [2.219, 6.0, 21.045], [9.274, 2.024, 18.916], [10.192, 2.505, 20.839], [4.455, 1.474, 14.605], [2.22, 9.501, 21.048], [2.403, 2.764, 18.335], [5.226, 5.988, 18.646], [8.912, 3.206, 15.428], [7.706, 4.238, 16.902], [0.97, 7.738, 19.237], [3.685, 9.499, 22.446], [6.35, 0.756, 21.344], [7.465, 2.508, 21.046], [4.937, 6.006, 20.861], [6.35, 7.754, 21.344], [6.429, 3.163, 15.39], [4.98, 0.753, 22.818], [7.467, 3.088, 12.778], [7.796, 4.256, 22.862], [0.442, 9.56, 18.481], [3.678, 7.359, 18.554], [8.952, 10.545, 18.469], [7.462, 9.506, 21.049], [8.71, 8.796, 14.308], [3.685, 2.499, 22.446], [8.942, 2.505, 22.426], [10.234, 7.755, 22.793], [7.794, 0.758, 22.861], [10.191, 6.004, 20.838], [3.684, 6.0, 22.443], [4.937, 9.505, 20.862], [6.361, 7.746, 19.232], [0.206, 4.284, 16.071], [2.537, 7.749, 22.862], [6.267, 0.586, 19.3], [2.537, 4.25, 22.861], [4.981, 7.751, 22.819], [1.105, 0.75, 21.326], [6.233, 4.237, 19.262], [9.502, 7.63, 15.7], [1.105, 4.25, 21.324], [3.706, 1.233, 18.911], [2.537, 0.749, 22.866], [5.521, 2.355, 18.713], [8.942, 6.004, 22.426], [2.015, 6.061, 18.606], [1.273, 4.203, 19.259], [10.236, 4.251, 22.794], [6.235, 5.594, 17.002], [10.233, 0.754, 22.794], [4.981, 4.253, 22.82], [5.366, 9.573, 17.366], [4.938, 2.506, 20.863], [10.592, 8.857, 16.726], [5.349, 1.072, 11.744], [4.034, 9.642, 18.777], [2.322, 9.741, 17.916], [2.22, 2.498, 21.048], [7.168, 9.329, 18.235], [1.105, 7.751, 21.324], [8.941, 9.504, 22.426], [3.63, 1.008, 12.831], [7.464, 6.005, 21.047], [1.244, 5.816, 16.859], [7.407, 2.399, 17.904], [7.795, 7.754, 22.86], [6.35, 4.255, 21.344], [10.19, 9.504, 20.839], [1.514, 2.86, 16.652], [0.764, 1.182, 19.022], [7.924, 8.267, 16.861], [7.753, 2.478, 14.383], [0.572, 6.083, 11.839], [1.69, 0.329, 13.075], [5.912, 7.798, 14.88], [7.821, 4.441, 11.754], [6.519, 5.057, 10.793], [9.021, 5.677, 16.227], [3.608, 4.648, 18.513], [2.384, 8.998, 15.216]]}, "run_times": ["melt and quench of 2 cells with the learned potential PET-MAD, 64 runs (153 atoms): 1,929 to 5,661 s each on 4 vCPUs (AMD EPYC, Intel Xeon).", "r²SCAN relaxation, 128 runs (153 atoms): 96 to 841 s each on 16 vCPUs (AMD EPYC, Intel Xeon).", "HSE06 single point, 4 runs (153 atoms): 446 to 728 s each on 16 vCPUs (AMD EPYC, Intel Xeon)."]}